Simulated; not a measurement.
{"formula": "C12H10Br2FeN2O6", "space_group": "P2_1/c", "property": "one free layer's structure and bands, and the energy to peel it off the crystal", "method": {"name": "r²SCAN+rVV10, with HSE06 for the gap that is marked so", "program": "dft", "known_error": "Layers with moments or a Hubbard U are all but untested against measurement, and in our tests of r²SCAN+rVV10 on others its exfoliation energies lay within the wide scatter of measurements for three crystals and 35% under the one measurement for a fourth, the gaps of 11 monolayers were on average a fifth narrower than tunnelling spectra give on a substrate (which itself narrows them), and the ionisation energies of three dichalcogenides were within 0.15 eV of the usual values on a substrate, so that with the narrow gaps their affinities came out 0.4 to 0.6 eV too large, while wide-gap BN's ionisation energy was 1.5 eV too small. Those tests were all without HSE06."}, "notes": ["X lies along the layer's a, and Y along its b.", "The layer's values leave out spin–orbit coupling.", "The free layer keeps the order of spins that it has within the crystal, and no other was tried.", "The shortest contact between the crystal's layers is H–Br.", "The layer was relaxed with about 14 Å of vacuum between its images, keeping its symmetry, and wasn't tested for distortions or unstable vibrations. Its cell is converged to about 0.3% by its stress, with any steps made between relaxations in fixed cells.", "The space group and the ground state are the bulk crystal's, as are the sizes of the errors in the later notes, though their warnings about the method hold for the layer too.", "The remaining notes are on the crystal's structure and ground state.", "Without a U, the gap in r²SCAN+rVV10 of a compound with moments on an open d shell can be several times too narrow.", "r²SCAN+rVV10 can choose the wrong magnetic order, or give one to a crystal that really has none."], "caution": "Some of these results are doubtful; see the notes after them.", "values": {"exfoliation_energy_meV_per_Å2": 17.3, "exfoliation_energy_meV_per_atom": 18, "layer_band_gap_eV": 0.93, "layer_gap_is_direct": null, "layer_least_direct_gap_within_one_spin_eV": 0.94, "layer_least_direct_gap_at": "a point 0.2 of the way from Γ to X", "layer_band_gap_hse06_eV": 2.26, "layer_ionisation_energy_eV": 3.92, "layer_electron_affinity_eV": 2.99, "layer_magnetic_order": "ferromagnetic", "layer_net_moment_μB_per_formula_unit": 4.0, "layer_thickness_between_outermost_nuclei_Å": 10.83, "layer_strain_when_freed_percent": {"least": 0.1, "greatest": 0.2}, "layer_spacing_in_the_crystal_Å": 10.12, "shortest_contact_between_layers_Å": 2.8}, "structure": {"free_layer": {"layer_group_in_its_standard_setting": "p2_1/b11", "cell": {"a": 6.932, "b": 9.955, "gamma": 90.0}, "columns": ["element", "x", "y", "height_Å", "moment_within_its_sphere_μB"], "atoms": [["N", 0.036, 0.1522, -1.478, 0.03], ["N", 0.536, 0.3478, -1.478, 0.03], ["N", 0.464, 0.6522, 1.478, 0.03], ["N", 0.964, 0.8478, 1.478, 0.03], ["H", 0.4543, 0.056, -3.974, 0.0], ["H", 0.9543, 0.444, -3.974, 0.0], ["H", 0.4581, 0.4776, -2.997, 0.0], ["H", 0.9581, 0.0224, -2.997, 0.0], ["H", 0.2388, 0.8767, -1.751, 0.0], ["H", 0.7388, 0.6233, -1.751, 0.0], ["H", 0.0652, 0.7721, -1.643, 0.0], ["H", 0.5652, 0.7279, -1.643, 0.0], ["H", 0.1279, 0.2954, -0.129, 0.0], ["H", 0.6279, 0.2046, -0.129, 0.0], ["H", 0.3721, 0.7954, 0.129, 0.0], ["H", 0.8721, 0.7046, 0.129, 0.0], ["H", 0.4348, 0.2721, 1.643, 0.0], ["H", 0.9348, 0.2279, 1.643, 0.0], ["H", 0.2612, 0.3767, 1.751, 0.0], ["H", 0.7612, 0.1233, 1.751, 0.0], ["H", 0.0419, 0.9776, 2.997, 0.0], ["H", 0.5419, 0.5224, 2.997, 0.0], ["H", 0.0457, 0.556, 3.974, 0.0], ["H", 0.5457, 0.944, 3.974, 0.0], ["Fe", 0.0, 0.0, 0.0, 3.55], ["Fe", 0.5, 0.5, 0.0, 3.55], ["C", 0.4545, 0.2711, -3.66, 0.01], ["C", 0.9545, 0.2289, -3.66, 0.01], ["C", 0.4802, 0.1382, -3.289, -0.01], ["C", 0.9802, 0.3618, -3.289, -0.01], ["C", 0.4814, 0.3732, -2.74, -0.01], ["C", 0.9814, 0.1268, -2.74, -0.01], ["C", 0.0482, 0.3866, -2.0, 0.01], ["C", 0.5482, 0.1134, -2.0, 0.01], ["C", 0.091, 0.5272, -1.547, 0.0], ["C", 0.591, 0.9728, -1.547, 0.0], ["C", 0.0756, 0.2791, -1.135, -0.01], ["C", 0.5756, 0.2209, -1.135, -0.01], ["C", 0.4244, 0.7791, 1.135, -0.01], ["C", 0.9244, 0.7209, 1.135, -0.01], ["C", 0.409, 0.0272, 1.547, 0.0], ["C", 0.909, 0.4728, 1.547, 0.0], ["C", 0.4518, 0.8866, 2.0, 0.01], ["C", 0.9518, 0.6134, 2.0, 0.01], ["C", 0.0186, 0.8732, 2.74, -0.01], ["C", 0.5186, 0.6268, 2.74, -0.01], ["C", 0.0198, 0.6382, 3.289, -0.01], ["C", 0.5198, 0.8618, 3.289, -0.01], ["C", 0.0455, 0.7711, 3.66, 0.01], ["C", 0.5455, 0.7289, 3.66, 0.01], ["O", 0.4898, 0.8801, -2.041, 0.01], ["O", 0.9898, 0.6199, -2.041, 0.01], ["O", 0.1048, 0.8664, -1.455, 0.02], ["O", 0.6048, 0.6336, -1.455, 0.02], ["O", 0.2237, 0.5455, -0.705, 0.03], ["O", 0.7237, 0.9545, -0.705, 0.03], ["O", 0.2763, 0.0455, 0.705, 0.03], ["O", 0.7763, 0.4545, 0.705, 0.03], ["O", 0.3952, 0.3665, 1.455, 0.02], ["O", 0.8952, 0.1336, 1.455, 0.02], ["O", 0.0102, 0.3801, 2.041, 0.01], ["O", 0.5102, 0.1199, 2.041, 0.01], ["Br", 0.3811, 0.3187, -5.415, 0.0], ["Br", 0.8811, 0.1813, -5.415, 0.0], ["Br", 0.1189, 0.8187, 5.415, 0.0], ["Br", 0.6189, 0.6813, 5.415, 0.0]], "relaxed_in": "r²SCAN+rVV10"}, "bulk_crystal": {"cell": {"a": 10.179, "b": 9.935, "c": 6.927, "beta": 96.14}, "sites": [["N", "4e", 0.1485, 0.1502, 0.9843], ["H", "4e", 0.0139, 0.2068, 0.3736], ["H", "4e", 0.1611, 0.7296, 0.4607], ["H", "4e", 0.1687, 0.6243, 0.2877], ["H", "4e", 0.2994, 0.0204, 0.0851], ["H", "4e", 0.3947, 0.057, 0.6017], ["Fe", "2a", 0, 0, 0], ["C", "4e", 0.1138, 0.2227, 0.4398], ["C", "4e", 0.1533, 0.5262, 0.9328], ["C", "4e", 0.1989, 0.1146, 0.4796], ["C", "4e", 0.2735, 0.125, 0.0575], ["C", "4e", 0.3268, 0.1393, 0.5655], ["C", "4e", 0.3642, 0.2278, 0.0976], ["O", "4e", 0.0696, 0.5459, 0.7881], ["O", "4e", 0.1407, 0.6355, 0.4178], ["O", "4e", 0.2016, 0.6186, 0.0438], ["Br", "4e", 0.4623, 0.6838, 0.2976]], "relaxed_in": "r²SCAN+rVV10", "starting_structure": "a measured one from the Crystallography Open Database"}}, "ground_state": {"method": "r²SCAN+rVV10", "program": "dft", "energy_above_hull_meV_per_atom": 238, "magnetic_order": "ferromagnetic", "kind_of_order_is_decided_in_this_method": false}, "notes_on_the_results": {"notes": ["The layer's gap comes out indirect, with its valence top at Γ and its conduction bottom at a point 0.3 of the way from Γ to X, but by under 0.1 eV, too little for the method to settle.", "In HSE06, by the DFT code, at the same positions and without spin–orbit coupling, the layer's gap is 2.26 eV. The crystal's gap in HSE06 is 2.25 eV.", "The remaining notes are on the crystal's structure and ground state.", "The magnetic order is undecided, since the lowest states are too close to rank with confidence."]}, "run_times": {"this_property": ["r²SCAN+rVV10 single point, 12 runs (66 atoms, spin-polarised): from 49 s to 65 s (both of those: 80 k-points) on 16 vCPUs (AMD EPYC), summing to 11 min.", "r²SCAN+rVV10 relaxation in a fixed cell, 7 runs (66 atoms, spin-polarised): from 74 s (20 k-points, cell with vacuum, 5 steps) to 2.3 min (80 k-points, 8 steps) on 16 vCPUs (AMD EPYC), summing to 12 min.", "r²SCAN+rVV10 single point with band energies, 2 runs (66 atoms, 20 k-points, spin-polarised, cell with vacuum): 2.1 min (bands at 32 k-points) and 2.9 min (bands at 58 k-points) on 16 vCPUs (AMD EPYC).", "HSE06 single point with band energies, 2 runs (66 atoms, spin-polarised): 86 s (12 k-points, bands at 3 k-points) and 2.5 min (4 k-points, bands at 2 k-points, cell with vacuum) on 32 vCPUs (AMD EPYC).", "Together these used 9.8 vCPU-hours."]}}